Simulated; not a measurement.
{"formula": "V12AlSn3", "space_group": "Pmmm", "property": "electric field gradients and quadrupole couplings", "method": {"name": "r²SCAN", "program": "dft", "known_error": "In our tests on 74 crystals, none a known magnet or with a U, 83 quadrupole couplings lay typically 10% from the measured ones, but small ones can be far off, and in four salts with nearly degenerate d orbitals Fe's Mössbauer splittings were mostly 1.6 to 3 times too large."}, "notes": ["The gradients are for atoms at rest. Vzz is the tensor's principal value of largest size. A coupling is the size of eQVzz/h, for the isotope's tabulated quadrupole moment Q (Stone, IAEA, INDC(NDS)-0833, 2021). A site's number counts its element's sites in the structure's order.", "Spin–orbit coupling is left out, which can move the gradients at and beside Sn. In our tests it moved some heavy elements' by next to nothing, and Bi's in Bi₂Se₃ by over half.", "The remaining notes are on the crystal's structure and ground state.", "r²SCAN can give a metal moments that are too large, or that the real one lacks, and can choose the wrong order."], "caution": "Some of these results are doubtful; see the notes after them.", "structure": {"cell": {"a": 4.977, "b": 4.968, "c": 9.978}, "sites": [["V", "2i", 0.2599, 0, 0], ["V", "2j", 0.2477, 0, 0.5], ["V", "2r", 0, 0.5, 0.1202], ["V", "2r", 0, 0.5, 0.375], ["V", "4v", 0.5, 0.2531, 0.2424], ["Al", "1f", 0.5, 0.5, 0], ["Sn", "1h", 0.5, 0.5, 0.5], ["Sn", "2q", 0, 0, 0.2489]], "relaxed_in": "r²SCAN", "starting_structure": "a calculated one from the Materials Project"}, "values": {"sites": {"V1": {"Vzz_1e21_V_per_m2": 1.38, "asymmetry": 0.98, "isotope": "51V", "quadrupole_coupling_size_MHz": 1.74, "highest_NQR_line_MHz": 0.334}, "V2": {"Vzz_1e21_V_per_m2": -1.68, "asymmetry": 0.73, "isotope": "51V", "quadrupole_coupling_size_MHz": 2.12, "highest_NQR_line_MHz": 0.428}, "V3": {"Vzz_1e21_V_per_m2": 1.92, "asymmetry": 0.31, "isotope": "51V", "quadrupole_coupling_size_MHz": 2.42, "highest_NQR_line_MHz": 0.513}, "V4": {"Vzz_1e21_V_per_m2": -2.32, "asymmetry": 0.1, "isotope": "51V", "quadrupole_coupling_size_MHz": 2.92, "highest_NQR_line_MHz": 0.625}, "V5": {"Vzz_1e21_V_per_m2": -1.96, "asymmetry": 0.57, "isotope": "51V", "quadrupole_coupling_size_MHz": 2.47, "highest_NQR_line_MHz": 0.511}, "Al": {"Vzz_1e21_V_per_m2": -0.63, "asymmetry": 0.85, "Vzz_axis": "at 21° to its shortest bond (to V)", "isotope": "27Al", "quadrupole_coupling_size_MHz": 2.25, "highest_NQR_line_MHz": 0.609}, "Sn1": {"Vzz_1e21_V_per_m2": 3.78, "asymmetry": 0.18}, "Sn2": {"Vzz_1e21_V_per_m2": 0.86, "asymmetry": 0.82}}}, "ground_state": {"method": "r²SCAN", "program": "dft", "energy_above_hull_meV_per_atom": 33, "magnetic_order": "antiferromagnetic"}, "notes_on_the_results": {"notes": ["By Löwdin's projections, Al's p orbital along the axis of Vzz holds 0.97 electrons, and the two across it 0.96 each on average. These counts move charge from anions to cations, so they compare only between sites with like neighbours, and to about 0.03 electron. In our tests an imbalance of under 0.2 electron followed the gradient poorly.", "At V1, V2, V3, V4, V5, Sn1 and Sn2, a coarser mesh of k-points may change the gradient by up to a quarter, or by 0.04 × 10²¹ V/m² where it is small.", "The gradients are those of the magnetic state, whose order, uneven filling of the orbitals or slight distortion can give a site a gradient or an asymmetry that the structure's symmetry forbids. Where it makes a site's atoms differ, the largest is given. Vzz runs from −1.96 to −1.42 at V5. An NQR line leaves out the hyperfine field of that order, which would split it.", "Where the asymmetry is near 1, Vzz's sign and axis say little.", "The remaining notes are on the crystal's structure and ground state.", "In its magnetic order, a distortion strains the crystal by up to 0.2% and shifts atoms by up to 0.07 Å, which is averaged out in the structure that is given."]}, "run_times": {"this_property": ["r²SCAN single point with electric field gradients, 2 runs (16 atoms, spin-polarised): 6.1 min (360 k-points) and 6.7 min (784 k-points) on 16 vCPUs.", "r²SCAN single point (16 atoms, 360 k-points, spin-polarised): 8.4 min on 16 vCPUs (Intel Xeon).", "Together these used 5.7 vCPU-hours."]}}